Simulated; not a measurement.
{"formula": "LiBiF6", "space_group": "R-3", "property": "Seebeck coefficient against doping and temperature", "of": {"carriers": "electrons"}, "method": {"name": "Boltzmann equation at a constant relaxation time, on HSE06's bands with spin–orbit coupling, as our own script fitted them to its levels and r²SCAN's", "program": "The DFT code and BoltzTraP2 26.3.1", "known_error": "In our only tests with gaps over 1 eV in r²SCAN, on three oxides and TiCoSb, whose gaps reach 2.2 eV, it fell short of all 14 measured coefficients, typically by a third."}, "notes": ["BoltzTraP2 interpolated the bands from 101 k-points that symmetry leaves distinct, and misses further points near the edges by about 3 meV.", "Each mass is that of one parabolic band with as many electrons and the same conductivity or Seebeck coefficient.", "The values without an axis are for grains of all orientations side by side.", "While one sign of carrier conducts, the coefficient depends on how the relaxation time changes with energy, and not on its length. The second set of values has scattering in proportion to the density of states, which in doped crystals missed measurements by more, nearly always falling short, and sometimes had the wrong sign.", "The highest power factor is sought among the dopings of 10¹⁷ to 10²¹ per cm³ that give the coefficient the carriers' own sign, and leave the Fermi level within 0.5 eV of the gap.", "Doping only moves the Fermi level in the static crystal's bands, which is crude at 10²¹ per cm³. Phonon drag and polarons are left out, and whether the crystal can be so doped or so heated isn't calculated.", "The remaining notes are on the crystal's structure and ground state.", "The gap of a halide in r²SCAN is typically 25 to 35% too narrow, by our tests."], "caution": "Some of these results are doubtful; see the notes after them.", "values": {"net_doping_per_cm3": [1e+18, 1e+19, 1e+20, 1e+21], "seebeck_coefficient_microvolt_per_K": {"300 K": [-523, -327, -147, -41], "600 K": [-617, -419, -228, -79], "900 K": [-672, -474, -280, -111]}, "seebeck_coefficient_with_scattering_by_density_of_states_microvolt_per_K": {"300 K": [-468, -274, -103, -10], "600 K": [-558, -360, -171, -27], "900 K": [-609, -411, -217, -48]}, "seebeck_coefficient_by_axis_microvolt_per_K": {"a": {"300 K": [-523, -326, -146, -40], "600 K": [-615, -418, -226, -77], "900 K": [-670, -472, -278, -108]}, "c": {"300 K": [-524, -328, -148, -42], "600 K": [-619, -421, -230, -82], "900 K": [-676, -478, -284, -116]}}, "conductivity_over_relaxation_time_1e18_per_ohm_m_s": {"300 K": [0.021, 0.21, 2.0, 15], "600 K": [0.019, 0.19, 1.8, 14], "900 K": [0.017, 0.17, 1.6, 13]}, "conductivity_over_relaxation_time_by_axis_1e18_per_ohm_m_s": {"a": {"300 K": [0.02, 0.2, 1.9, 14], "600 K": [0.018, 0.18, 1.7, 13], "900 K": [0.015, 0.15, 1.5, 12]}, "c": {"300 K": [0.024, 0.23, 2.3, 18], "600 K": [0.021, 0.21, 2.1, 17], "900 K": [0.019, 0.19, 1.8, 15]}}, "fermi_level_above_the_conduction_band_bottom_eV": {"300 K": [-0.09, -0.03, 0.05, 0.24], "600 K": [-0.24, -0.12, 0.01, 0.23], "900 K": [-0.42, -0.24, -0.05, 0.2]}, "conductivity_mass_in_electron_masses": {"300 K": [1.3, 1.3, 1.4, 1.8], "600 K": [1.5, 1.5, 1.5, 1.9], "900 K": [1.7, 1.7, 1.8, 2.2]}, "seebeck_mass_in_electron_masses": {"300 K": [1.3, 1.3, 1.3, 1.4], "600 K": [1.3, 1.3, 1.3, 1.4], "900 K": [1.3, 1.3, 1.3, 1.4]}, "highest_power_factor_over_relaxation_time_1e10_W_per_m_K2_s": {"300 K": 4.4, "600 K": 11, "900 K": 18}, "doping_at_that_power_factor_per_cm3": {"300 K": 1e+20, "600 K": 3e+20, "900 K": 5e+20}, "seebeck_coefficient_at_that_power_factor_microvolt_per_K": {"300 K": -137, "600 K": -146, "900 K": -159}, "gap_of_these_bands_eV": 5.2}, "structure": {"cell": {"a": 5.113, "c": 14.006}, "sites": [["Li", "3a", 0, 0, 0], ["Bi", "3b", 0, 0, 0.5], ["F", "18f", 0.0001, 0.3627, 0.7505]], "relaxed_in": "r²SCAN", "starting_structure": "a calculated one from the Materials Project"}, "ground_state": {"method": "r²SCAN", "program": "dft", "energy_above_hull_meV_per_atom": 0, "magnetic_order": "none"}, "notes_on_the_results": {"notes": ["The bands are r²SCAN's, corrected by a fit to HSE06's own levels at 79 k-points. Near the edges the fit misses a point that is left out of it by about 12 meV, on average.", "The bands have a gap of 5.20 eV, against a gap of 3.77 eV in r²SCAN with spin–orbit coupling.", "Within 0.3 eV of their bottom, the conduction bands have minima at Γ (one valley). Near the valence band's top the fit misses one of HSE06's own levels by 47 meV."]}, "run_times": {"this_property": ["r²SCAN+SOC single point with band energies, 2 runs (8 atoms, 98 k-points): 5 s (bands at 63 k-points) and 18 s (bands at 74 k-points) on 16 vCPUs.", "r²SCAN+SOC single point with band energies, 2 runs (8 atoms, 98 k-points): 14 s (bands at 12 k-points) and 17 s (bands at 14 k-points) on 4 vCPUs (Intel Xeon).", "Gaussian-process model of a hybrid's correction to the bands, 4 runs: 2 to 5 s each on 4 vCPUs (AMD EPYC), summing to 12 s.", "HSE06+SOC single point with band energies, 3 runs (8 atoms, 4×4×4 k-mesh, light settings): from 37 s (bands at 25 k-points) to 1.7 min (bands at 20 k-points) on 16 vCPUs, summing to 3.5 min.", "BoltzTraP2, band interpolation and Boltzmann transport (8 atoms, 13 bands, 101 irreducible k-points): 9 s on 4 vCPUs (AMD EPYC).", "BoltzTraP2, band interpolation and search for valleys (8 atoms, 13 bands, 101 irreducible k-points): 3 s on 4 vCPUs (AMD EPYC).", "Together these used 66 vCPU-minutes."]}}